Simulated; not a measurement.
{"formula": "CaLa2Se4", "space_group": "I-42d", "property": "second-order optical susceptibility", "method": {"name": "r²SCAN perturbation theory to third order, for the electrons at low frequency with the ions held, on the structure from r²SCAN+rVV10", "program": "The DFT code, with our own scripts for the figures over directions", "known_error": "In our tests on 17 crystals with gaps over 1.5 eV in r²SCAN, a main entry was typically 15% from the one measured with infrared light and at worst 3 times it, in NaNO₂, and small entries were far rougher."}, "notes": ["The response has local fields but no excitons, and keeps r²SCAN's own gap, which is about 2.2 eV on its k-mesh, though a mesh can miss the band edges.", "d is half of χ⁽²⁾, in Voigt's notation with x, y and z along a, b and c. Symmetry, and Kleinman's at low frequency, gives the entries that aren't listed, and all change sign in the inverted crystal.", "A powder's d is Kurtz and Perry's root mean square over orientations, which ignores phase matching. The largest d is a size, without its sign.", "Miller's ratio is the powder's d over the cube of the mean linear susceptibility.", "A direction in square brackets is a lattice vector's.", "The remaining notes are on the crystal's structure and ground state.", "The gap in r²SCAN+rVV10 is typically 20 to 30% too narrow, by our tests."], "structure": {"cell": {"a": 8.986, "c": 9.066}, "sites": [["Ca", "4a", 0, 0, 0], ["La", "8d", 0.3713, 0.25, 0.125], ["Se", "16e", 0.073, 0.18, 0.3025]], "relaxed_in": "r²SCAN+rVV10", "starting_structure": "a calculated one, made by putting other elements into a structure from the Materials Project or the Crystallography Open Database and relaxing it with the learned potential PET-OMat"}, "values": {"powder_d_pm_per_V": 6.23, "largest_d_with_pump_and_harmonic_polarised_alike_pm_per_V": 8.52, "light_polarised_for_that_d": "along [111]", "d_pm_per_V": {"d14": 7.38}, "refractive_indices_for_light_polarised": {"across c": 2.76, "along c": 2.777}, "miller_ratio_pm_per_V": 0.021}, "ground_state": {"method": "r²SCAN+rVV10", "program": "dft", "energy_above_hull_meV_per_atom": 6, "magnetic_order": "none"}, "run_times": {"this_property": ["r²SCAN DFPT Raman tensors and χ⁽²⁾ with their ground state (14 atoms, 3×3×3 k-mesh, further k-points of its own for the field's response): 9.5 min on 16 vCPUs (Intel Xeon)."]}}